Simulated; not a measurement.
{"formula": "Co3Ti3Te2O16", "space_group": "Cm", "property": "band gap", "method": {"name": "HSE06, without phonons or spin–orbit coupling, but for the values that name the coupling", "program": "dft", "known_error": "In our tests on 44 magnetic insulators of 3d metals, HSE06 missed the measured gap, mostly an edge of absorption, by 0.7 eV on average, and was usually too wide."}, "notes": ["That is with the moments along c, and is only an estimate, since a magnet's band edges may be other states in the two methods.", "Coordinates of k are in the reciprocal axes of the conventional cell.", "The remaining notes are on the crystal's structure and ground state.", "r²SCAN+U can choose the wrong magnetic order, or give one to a crystal that really has none."], "caution": "The crystal's structure or ground state is in some doubt; see the notes after the results.", "values": {"band_gap_eV": 1.69, "gap_type": "direct", "valence_top_at": "zone-boundary point k = (0.5, 0.5, 0)", "conduction_bottom_at": "zone-boundary point k = (0.5, 0.5, 0)", "least_direct_gap_eV": 1.69, "band_gap_with_spin_orbit_eV": 1.68, "sizes_of_the_largest_moments_within_atomic_spheres_μB": {"Co": 2.6}}, "structure": {"cell": {"a": 10.445, "b": 5.867, "c": 9.116, "beta": 91.28}, "sites": [["Co", "2a", 0, 0, 0], ["Co", "4b", 0.0836, 0.2543, 0.5032], ["Ti", "2a", 0.3321, 0, 0.518], ["Ti", "4b", 0.2585, 0.2506, 0.0091], ["Te", "2a", 0.5091, 0, 0.7838], ["Te", "2a", 0.845, 0, 0.2879], ["O", "2a", 0.0074, 0, 0.39], ["O", "2a", 0.1639, 0, 0.5942], ["O", "2a", 0.1782, 0, 0.096], ["O", "2a", 0.3553, 0, 0.9067], ["O", "2a", 0.504, 0, 0.4131], ["O", "2a", 0.6452, 0, 0.6377], ["O", "2a", 0.6983, 0, 0.1471], ["O", "2a", 0.8207, 0, 0.9001], ["O", "4b", 0.0893, 0.2657, 0.8956], ["O", "4b", 0.2702, 0.2636, 0.4033], ["O", "4b", 0.4042, 0.2763, 0.1491], ["O", "4b", 0.4234, 0.2135, 0.6512]], "relaxed_in": "r²SCAN+U (U = 2.3 eV on Co and 1.4 eV on Ti)", "starting_structure": "a calculated one from the Alexandria database"}, "ground_state": {"method": "r²SCAN+U", "program": "dft", "energy_above_hull_meV_per_atom": 124, "band_gap_eV": 0.61, "band_gap_with_spin_orbit_eV": 0.6, "magnetic_order": "ferrimagnetic", "kind_of_order_is_decided_in_this_method": false}, "notes_on_the_results": {"notes": ["Both edges belong to the minority spin.", "The gap with spin–orbit coupling is HSE06's, less the 0.01 eV that the coupling takes from the gap in r²SCAN+U on this structure.", "The remaining notes are on the crystal's structure and ground state.", "Started from a learned potential's guess instead, DFT relaxes the crystal into another form, with space group P1 and 11.48 Å³ per atom, which is 6 meV per atom lower, and which the energy above the hull doesn't count.", "The magnetic order is undecided, since most of the net moment is that of Co spins, alone or in chains or layers, on which the other spins' couplings largely cancel, and no order was obtained that differs only in that these alternate."]}, "run_times": {"this_property": ["HSE06 single point with band energies (24 atoms, 32 k-points, bands at 6 k-points, spin-polarised): 2.5 min on 16 vCPUs (AMD EPYC)."]}}